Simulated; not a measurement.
{"formula": "Zr2Fe5B4", "space_group": "Fmmm", "property": "magnetocrystalline anisotropy and orbital moments", "method": {"name": "r²SCAN with spin–orbit coupling, in the projected form, by second variation, summed by tetrahedra, without the spins' canting", "program": "dft", "known_error": "On 20 ferromagnetic metals in our tests, given their measured structures and orders, it had the measured easy direction for 16 and the anisotropy constant within a factor of two for 10, but another order can reverse its sign. r²SCAN has no unique form for spins that can tilt. On 60 random magnets with small cells, in the DFT code but with smearing, older PAW data and coarser k-meshes, the spin–orbit part in its multicollinear form, which we trust less, differed from the projected form's by a median of 21%, and had the other sign for 6."}, "notes": ["The anisotropy field is 2K/M, the magnetic hardness is √(K/μ₀M²), and the bound on the energy product is for a coercivity as large as that field.", "The anisotropy is for 0 K, and includes the dipolar energy. We haven't tested the orbital moments against measurements.", "The remaining notes are on the crystal's structure and ground state.", "r²SCAN puts the magnetic metals Cr, Fe and Co too low in energy beside many of their compounds, so one that has been made can seem unstable, most of all where that element is among its competing phases.", "r²SCAN can give a metal moments that are too large, or that the real one lacks, and can choose the wrong order."], "structure": {"cell": {"a": 4.877, "b": 9.182, "c": 10.817}, "sites": [["Zr", "8i", 0, 0, 0.3502], ["Fe", "4a", 0, 0, 0], ["Fe", "8e", 0.25, 0.25, 0], ["Fe", "8f", 0.25, 0.25, 0.25], ["B", "16m", 0, 0.1406, 0.1416]], "relaxed_in": "r²SCAN", "starting_structure": "a calculated one from the Alexandria database"}, "values": {"anisotropy_constant_MJ_per_m3": 0.79, "anisotropy_energy_meV_per_magnetic_atom": 0.12, "easy_axis": "c", "hard_axis": "a", "direction_is_clear_of_the_k_point_error": true, "anisotropy_field_T": 4.9, "magnetic_hardness_parameter": 2.46, "bound_on_the_energy_product_kJ_per_m3": 33, "spin_magnetisation_T": 0.41, "orbital_moments_μB": {"spins along c": {"Zr": -0.003, "Fe1": 0.052, "Fe2": 0.058, "Fe3": 0.026}, "spins along b": {"Zr": -0.016, "Fe1": 0.05, "Fe2": 0.038, "Fe3": 0.014}}}, "ground_state": {"method": "r²SCAN", "program": "dft", "energy_above_hull_meV_per_atom": 248, "magnetic_order": "ferrimagnetic"}, "notes_on_the_results": {"notes": ["In the calculated order, spins are parallel out to 2.60 Å, and opposed in all of the Fe2–Fe3 pairs at 2.70 Å and in all at 3.64 Å. An element's sites are numbered as they come in the structure. The real crystal's pattern can be another.", "Spin–orbit coupling is added to the collinear state by second variation. In r²SCAN the spin moments within atomic spheres are Zr −0.15, Fe1 1.84, Fe2 2.45, Fe3 −0.87 μB.", "The easiest direction is c. Spins along b cost 0.120 meV per magnetic atom more, and along a, the hardest, 0.161. The barrier between the first two is K = 0.79 MJ/m³, to within about 0.02 from the k-points and how they are summed.", "In meV per magnetic atom, the energy along b less that along c is made of +0.161 from spin–orbit coupling in second variation with smearing, +0.001 from removing the smearing and −0.042 from the dipolar fields between the atoms (without a sample's shape). Half the change in each element's spin–orbit energy is Zr +0.019, Fe +0.142, B +0.000. That splits what two elements cause together equally between them, and would add up to the first part if second order were exact.", "Orbital moments are means over a site's atoms, projected on orthogonalised (Löwdin) atomic orbitals, in second variation, and positive where parallel to the atom's spin.", "The dipolar part is summed over the spin density of the run without spin–orbit coupling. It leaves out each atom's field on itself, taking an atom to be all the points that lie nearest to it. With touching spheres as the atoms, it would be −0.040 meV per magnetic atom, in place of −0.042.", "In its projected form, r²SCAN sees the spin density only along the direction that is being tested, so a tilt of the spins away from that direction has no exchange field. Symmetry lets the spins cant when they lie along some of these directions. The projected form leaves out the energy of that canting, which can exceed the whole anisotropy, and reverse its sign.", "The finest k-mesh has 2,880 points. The directions' energies are summed on it by tetrahedra, which have no smearing but converge more slowly with the k-mesh. The density, the spin and orbital moments and the elements' shares have a Gaussian smearing of 0.1 eV. The PAW data and the cutoff, of 561 eV, are the defaults of the DFT code."]}, "run_times": {"this_property": ["r²SCAN single point (11 atoms, 360 k-points, spin-polarised): 27 s on 4 vCPUs (Intel Xeon).", "NumPy and SciPy, dipolar sum over the spin density: 6 s on 4 vCPUs (Intel Xeon).", "r²SCAN single point with force-theorem magnetic anisotropy, continued from the converged state (11 atoms, 360 k-points, 2,880-point k-mesh for the non-self-consistent bands, spin-polarised): 3.5 min on 4 vCPUs (Intel Xeon).", "Together these used 16 vCPU-minutes."]}}